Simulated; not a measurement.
{"material": "amorphous Hf₆₉Al₁₈Ti₁₃ oxide", "nominal_atomic_percent": {"Al": 6.19, "Hf": 23.71, "O": 65.64, "Ti": 4.47}, "how_its_cells_were_made": "The learned potential PET-MAD-S 1.6 cooled 6 melts of about 100 atoms (starting temperature 4200 to 4500 K) at 93 to 99 K/ps, with its pressure corrected to DFT's, to 45% of their starting temperature, and then to 300 K in a few ps. VASP, in r²SCAN+rVV10 without spin, then relaxed each glass's atoms and volume at 0 K. Springs kept the hot anions from pairing. So fast a quench leaves more disorder than a real glass has, and the composition may really crystallise or unmix.", "cell": "Number 3 of 6. One cell's values scatter about the glass's.", "atoms_in_the_cell": {"Al": 6, "Hf": 23, "O": 65, "Ti": 5}, "structure": {"method": "A learned potential's quench, last relaxed in r²SCAN+rVV10 by our DFT code.", "cubic_cell_side_angstrom": 10.433, "positions_angstrom": {"Al": [[2.68, 3.31, 2.68], [7.69, 3.85, 3.47], [3.33, 3.5, 9.78], [1.41, 6.59, 4.16], [1.49, 0.21, 3.39], [7.47, 1.12, 5.54]], "Hf": [[0.97, 4.99, 8.4], [6.07, 2.83, 0.48], [6.82, 9.56, 0.68], [9.55, 1.19, 2.34], [4.95, 2.09, 4.07], [9.5, 4.33, 0.82], [5.54, 4.07, 7.23], [0.85, 1.35, 10.05], [7.08, 6.08, 1.41], [3.51, 10.15, 6.26], [0.38, 0.71, 6.28], [4.56, 6.51, 10.21], [2.24, 8.81, 9.51], [0.7, 7.91, 6.72], [8.64, 2.92, 7.93], [7.52, 6.53, 8.57], [6.65, 8.69, 5.33], [3.77, 6.84, 7.12], [3.91, 8.11, 2.63], [10.3, 3.47, 4.81], [6.11, 0.88, 8.35], [9.43, 7.93, 2.9], [3.82, 0.69, 1.39]], "O": [[2.27, 7.06, 5.69], [4.84, 0.28, 4.86], [5.48, 0.79, 10.34], [9.32, 3.13, 3.04], [9.78, 4.01, 9.12], [7.96, 0.45, 1.51], [2.85, 7.56, 0.71], [5.3, 5.9, 8.26], [5.24, 7.72, 4.06], [7.53, 3.73, 1.58], [1.93, 9.39, 7.57], [2.88, 4.74, 7.39], [0.19, 5.38, 4.51], [1.11, 1.12, 1.69], [9.8, 9.48, 6.86], [3.54, 2.76, 0.92], [7.69, 10.15, 4.43], [4.22, 4.0, 3.32], [2.73, 9.68, 2.56], [8.41, 4.52, 5.07], [2.21, 1.51, 6.61], [6.93, 2.44, 4.32], [2.95, 5.2, 10.1], [0.85, 7.12, 2.47], [0.3, 9.68, 9.86], [10.36, 7.68, 4.83], [3.02, 6.33, 3.3], [7.99, 7.39, 4.26], [6.92, 10.25, 6.77], [7.54, 7.24, 6.62], [9.06, 1.91, 6.03], [9.76, 2.28, 0.56], [4.89, 5.55, 5.74], [10.05, 6.15, 7.07], [4.31, 0.46, 7.84], [8.17, 5.52, 10.22], [4.82, 3.1, 8.88], [1.76, 2.99, 9.23], [1.71, 6.98, 8.3], [7.82, 8.09, 1.68], [4.34, 2.98, 5.89], [10.28, 9.74, 2.88], [8.99, 5.81, 2.22], [6.44, 7.48, 10.06], [0.34, 1.42, 4.28], [2.69, 0.22, 10.16], [1.69, 9.91, 5.1], [10.03, 1.21, 8.33], [6.54, 5.23, 3.34], [5.09, 6.69, 1.75], [7.4, 2.37, 9.4], [5.49, 1.75, 2.17], [5.02, 9.41, 1.56], [1.39, 4.29, 1.89], [7.55, 10.02, 9.27], [9.07, 7.85, 8.84], [1.96, 3.56, 4.51], [3.97, 7.98, 8.88], [0.42, 5.83, 10.41], [3.04, 1.61, 3.21], [4.66, 8.45, 6.39], [5.63, 4.8, 0.29], [0.53, 3.58, 6.78], [7.49, 4.64, 7.66], [6.71, 2.31, 6.94]], "Ti": [[8.93, 6.26, 5.45], [9.25, 9.59, 8.69], [1.7, 5.99, 1.19], [2.52, 3.28, 6.23], [4.86, 5.68, 3.9]]}}, "density": {"method": "The volume that VASP's r²SCAN+rVV10 gave after the learned potential's quench.", "known_error": "It was 4% from the measured density (root mean square) in 45 oxide glasses and dense films.", "g_per_cm3": 8.11}, "thermal_conductivity": {"method": "Calculated by the harmonic theory of Allen and Feldman, in r²SCAN+rVV10 without spin, by our plane-wave PAW DFT code. That relaxed the cell's atoms again at its volume, to 0.003 eV/Å, and found its force constants by perturbation theory, at 500 eV and Γ. They were interpolated to 4×4×4 wavevectors, with the long-ranged forces of the Born charges. A mode's diffusivity sums its couplings to the others by the heat flux, and we gave that sum's delta function a Gaussian's standard deviation of 1.2 meV, which is four spacings of the lower half of the modes. The modes have Bose–Einstein statistics, and the structure is frozen at every temperature. Anharmonicity, the long free paths of sound waves, any electrons' heat and a film's interfaces are left out.", "known_error": "It usually reads low, and it failed its check on films. For about 55 bulk oxide glasses at room temperature, it gave a median 0.8 of the measured value, and 0.65 to 1.1 for eight in ten. About a quarter of those were measured as diffusivities, which we multiplied by our own heat capacities. For 19 oxide and nitride films the median was 0.8 too, but that range was 0.5 to 1.6, and it predicted the changes between one laboratory's films no better than assuming none. In–Zn and In–Ga–Zn oxides read 0.45 to 0.75, and no oxide of Hf or Zr could be checked. Other temperatures are nearly unchecked, and the cold values can be much lower still, as Si₃N₄'s was at 100 K.", "at_300_k_w_per_m_k": 0.9, "along_x_y_and_z_at_300_k_w_per_m_k": [0.898, 0.895, 0.906], "by_temperature_w_per_m_k": {"100 K": 0.395, "150 K": 0.574, "200 K": 0.716, "250 K": 0.822, "300 K": 0.9, "400 K": 0.998, "500 K": 1.05, "600 K": 1.09}}, "dielectric_response": {"method": "Perturbation theory in r²SCAN+rVV10 by our DFT code, on a shifted 2×2×2 mesh, with the ions' part from the harmonic modes at Γ. One soft mode can dominate that part in a cell.", "known_error": "These weren't themselves checked against measurements. In 356 oxide cells both constants were a median 2% above those of a method in VASP, whose static constant erred by about 25% against measured oxides. That one was 1.6 to 1.8 times too high for five of nine films with much La or Zr, and only 0.4 to 0.6 of the four highest measured constants, those of Nb₂O₅, SrTa₂O₆, LaLuO₃ and a bismuth borate.", "electronic_dielectric_constant": 4.43, "static_dielectric_constant": 19.6, "mean_born_charges_e": {"Al": 3.2, "Hf": 5.06, "O": -2.43, "Ti": 4.52}}, "run_times": ["r²SCAN+rVV10 relaxation, perturbation theory with a field and Allen–Feldman sums in our DFT code (99 atoms): 842 s on 16 vCPUs (AMD EPYC)."]}